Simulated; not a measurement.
{"formula": "MnBr2", "space_group": "P-3m1", "property": "relaxed structure and ground state", "method": {"name": "optB86b-vdW", "program": "VASP 6.6.1", "in_general": "The crystal is relaxed with density functional theory in VASP, a plane-wave PAW code, using optB86b-vdW, a nonlocal van der Waals functional, with spin. DFT starts from a learned potential's guess (PET-MAD or PET-OMat) where that lies near the starting structure, and from the starting structure too where the guess goes far. A few collinear magnetic orders are tried wherever a moment survives, and the relaxation keeps the starting symmetry unless such an order lowers it. All this is at 0 K, for perfectly ordered crystals, without zero-point energy, spin–orbit coupling or a Hubbard U. VASP gives the energies, forces and stresses, and our own optimiser moves the atoms and the cell, with the stress corrected for the finite cutoff.", "caveats": ["This functional's exchange is a GGA's, which makes a magnetic insulator's gap far too narrow, or closes it. In our test rev-vdW-DF2 gave NiCl₂ 1.0 eV, where HSE06 gave 4.2."]}, "notes": ["This functional's exchange is a GGA's, which makes a magnetic insulator's gap far too narrow, or closes it. In our test rev-vdW-DF2 gave NiCl₂ 1.0 eV, where HSE06 gave 4.2."], "caution": "Some of these results are doubtful; see the notes after them.", "structure": {"cell": {"a": 3.823, "c": 6.224}, "sites": [["Mn", "1a", 0, 0, 0], ["Br", "2d", "1/3", "2/3", 0.2439]], "relaxed_in": "optB86b-vdW", "starting_structure": "a calculated one from the Materials Project", "before_relaxation": {"space_group": "P-3m1", "cell": {"a": 3.871, "c": 6.483}, "sites": [["Mn", "1a", 0, 0, 0], ["Br", "2d", "1/3", "2/3", 0.2321]]}}, "values": {"volume_Å3_per_atom": 26.25, "density_g_per_cm3": 4.53, "formation_energy_eV_per_atom": -0.787, "band_gap_eV": 1.91, "least_direct_gap_eV": 1.93, "magnetic_order": "antiferromagnetic", "net_spin_moment_μB_per_formula_unit": 0.0, "largest_atomic_spin_moment_μB": 4.37}, "notes_on_the_results": {"notes": ["Relaxed MnBr₂: space group P-3m1, 3 atoms in the primitive cell, 26.25 Å³ per atom, 4.53 g/cm³", "Neighbours: Mn has 6 Br at 2.68 Å [MnBr₆ octahedron]. Br has 3 Mn at 2.68 Å. The shortest Mn–Mn distance is 3.82 Å.", "The strongest bonds, judged by their lengths, form layers, and the shortest contact between those is Br–Br at 3.88 Å.", "DFT ends in this structure both from the starting structure and from a learned potential's guess.", "Formation energy: −0.787 eV per atom, from antiferromagnetic γ-Mn (space group I4/mmm, not its usual form) and solid Br₂ (space group Cmce).", "Magnetism: antiferromagnetic, with no net moment. Spins are opposed in 2/3 of the Mn–Mn pairs at 3.82 Å. The moments within atomic spheres, whose radii are about 0.4 of each atom's shortest bond and so grow with it, are Mn ±4.37, Br ±0.03 μB.", "This is the lowest state found from six collinear starts. On the structure relaxed from parallel spins, rougher runs with fewer k-points give the states these energies in meV per Mn, by the share of Mn–Mn pairs that are opposed: this order (2/3 at 3.84 Å, all at 6.23 Å and 1/3 at 6.65 Å), −18.6; 2/3 at 3.84 Å, none at 6.23 Å and 1/3 at 6.65 Å, −18.5; 2/3 at 3.84 Å, none at 6.23 Å and 2/3 at 6.65 Å, −17.2; 2/3 at 3.84 Å, all at 6.23 Å and 2/3 at 6.65 Å, −16.3; parallel, 0. With each relaxed and with the full k-points, this state lies 19.9 meV per Mn below parallel spins. The list leaves out further states, from −3.6 up.", "By our own fit to the orders' energies, the Mn–Mn pairs at 3.84 Å favour opposed spins, yet this order has 1/3 of them parallel. So a non-collinear order, which this search leaves out, is likely to be lower.", "This order shifts atoms by up to 0.02 Å, which is averaged out in the structure above.", "Band gap (optB86b-vdW): 1.91 eV, indirect. The least direct gap is 1.93 eV. That is in the zone of the magnetic cell, which is 4 times as large as the crystal's primitive cell and folds its bands."]}, "run_times": {"this_calculation": ["VASP, optB86b-vdW single point, 11 runs (spin-polarised, light settings): from 16 s (3 atoms, 72 k-points) to 2.1 min (12 atoms, 48 k-points) on 16 vCPUs (AMD EPYC), summing to 7.9 min.", "The learned potential PET-OMat, finite-difference Hessian to precondition DFT's relaxation, 6 runs: from 8 s (3 atoms) to 10 s (12 atoms) on 4 vCPUs (Intel Xeon), summing to 55 s.", "VASP, optB86b-vdW relaxation, 6 runs (spin-polarised): from 67 s (3 atoms, 75 k-points, 3 steps) to 13 min (12 atoms, 72 k-points, 4 steps) on 16 vCPUs, summing to 26 min.", "VASP, optB86b-vdW single point with band energies (12 atoms, 72 k-points, bands at 141 k-points, spin-polarised): 15 min on 16 vCPUs (AMD EPYC).", "Together these used 13 vCPU-hours."]}}